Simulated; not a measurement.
{"formula": "Ba2UO2(PO4)2", "space_group": "P-1", "property": "Seebeck coefficient against doping and temperature", "of": {"carriers": "electrons"}, "method": {"name": "Boltzmann equation at a constant relaxation time, on r²SCAN's bands with spin–orbit coupling", "program": "The DFT code and BoltzTraP2 26.3.1", "known_error": "In our only tests with gaps over 1 eV in r²SCAN, on three oxides and TiCoSb, whose gaps reach 2.2 eV, it fell short of all 14 measured coefficients, typically by a third. Our checks add no k-points between the lines that a note describes, so a value can occasionally be off by several times what they show, above all where many bands cross near an edge, as in a supercell."}, "notes": ["Each mass is that of one parabolic band with as many electrons and the same conductivity or Seebeck coefficient.", "While one sign of carrier conducts, the coefficient depends on how the relaxation time changes with energy, and not on its length. The second set of values has scattering in proportion to the density of states, which in doped crystals missed measurements by more, nearly always falling short, and sometimes had the wrong sign.", "The highest power factor is sought among the dopings of 10¹⁷ to 10²¹ per cm³ that give the coefficient the carriers' own sign, and leave the Fermi level within 0.5 eV of the gap.", "Doping only moves the Fermi level in the static crystal's bands, which is crude at 10²¹ per cm³. Phonon drag and polarons are left out, and whether the crystal can be so doped or so heated isn't calculated.", "The remaining notes are on the crystal's structure and ground state.", "Where empty 5f levels set the gap, that in r²SCAN can be far narrower than a hybrid functional's, and we haven't tested it against measurement.", "With spin–orbit coupling a gap in r²SCAN is usually too narrow, so it needn't be nearer the real one than the gap without."], "caution": "Some of these results are doubtful; see the notes after them.", "structure": {"cell": {"a": 6.755, "b": 8.674, "c": 9.163, "alpha": 105.51, "beta": 94.42, "gamma": 110.27}, "sites": [["Ba", "2i", 0.15, 0.0455, 0.2609], ["Ba", "2i", 0.1844, 0.5803, 0.8066], ["U", "2i", 0.4974, 0.7462, 0.2876], ["P", "2i", 0.2089, 0.821, 0.5298], ["P", "2i", 0.2258, 0.3086, 0.0364], ["O", "2i", 0.0019, 0.8086, 0.9617], ["O", "2i", 0.0572, 0.7212, 0.6154], ["O", "2i", 0.1426, 0.7391, 0.3517], ["O", "2i", 0.2071, 0.008, 0.5735], ["O", "2i", 0.2471, 0.5017, 0.1016], ["O", "2i", 0.2546, 0.2855, 0.8656], ["O", "2i", 0.3934, 0.2733, 0.1268], ["O", "2i", 0.4421, 0.834, 0.5619], ["O", "2i", 0.4133, 0.388, 0.6269], ["O", "2i", 0.4298, 0.8676, 0.1735]], "relaxed_in": "r²SCAN", "starting_structure": "a measured one from the Crystallography Open Database"}, "values": {"net_doping_per_cm3": [1e+18, 1e+19, 1e+20, 1e+21], "seebeck_coefficient_microvolt_per_K": {"300 K": [-771, -573, -374, -166], "600 K": [-786, -588, -388, -183], "900 K": [-797, -599, -400, -196]}, "seebeck_coefficient_with_scattering_by_density_of_states_microvolt_per_K": {"300 K": [-773, -575, -376, -168], "600 K": [-785, -586, -387, -181], "900 K": [-795, -597, -398, -193]}, "seebeck_coefficient_by_axis_microvolt_per_K": {"best conducting": {"300 K": [-771, -573, -374, -166], "600 K": [-784, -586, -387, -181], "900 K": [-795, -597, -398, -193]}, "second": {"300 K": [-771, -572, -374, -169], "600 K": [-824, -626, -427, -230], "900 K": [-847, -650, -452, -253]}, "third": {"300 K": [-792, -594, -395, -190], "600 K": [-826, -628, -429, -225], "900 K": [-828, -632, -433, -229]}}, "conductivity_over_relaxation_time_1e18_per_ohm_m_s": {"300 K": [0.0001, 0.001, 0.0099, 0.087], "600 K": [4.7e-05, 0.00047, 0.0047, 0.042], "900 K": [2.9e-05, 0.00029, 0.0029, 0.026]}, "conductivity_over_relaxation_time_by_axis_1e18_per_ohm_m_s": {"best conducting": {"300 K": [0.00029, 0.0029, 0.029, 0.25], "600 K": [0.00014, 0.0014, 0.013, 0.12], "900 K": [8.4e-05, 0.00083, 0.0083, 0.074]}, "second": {"300 K": [7.4e-06, 7.4e-05, 0.00073, 0.0063], "600 K": [4e-06, 4e-05, 0.0004, 0.0037], "900 K": [3.1e-06, 3.1e-05, 0.00031, 0.0029]}, "third": {"300 K": [2.5e-06, 2.5e-05, 0.00024, 0.0022], "600 K": [1.5e-06, 1.5e-05, 0.00015, 0.0014], "900 K": [1.1e-06, 1.1e-05, 0.00011, 0.001]}}, "fermi_level_above_the_conduction_band_bottom_eV": {"300 K": [-0.22, -0.16, -0.1, -0.04], "600 K": [-0.45, -0.33, -0.21, -0.09], "900 K": [-0.7, -0.52, -0.34, -0.15]}, "conductivity_mass_in_electron_masses": {"300 K": [280, 280, 280, 320], "600 K": [600, 600, 600, 680], "900 K": [960, 960, 970, 1100]}, "seebeck_mass_in_electron_masses": {"300 K": [8.6, 8.6, 8.5, 7.1], "600 K": [4.8, 4.8, 4.8, 4.1], "900 K": [3.5, 3.5, 3.5, 3.1]}, "highest_power_factor_over_relaxation_time_1e10_W_per_m_K2_s": {"300 K": 0.26, "600 K": 0.14, "900 K": 0.1}, "doping_at_that_power_factor_per_cm3": {"300 K": 7e+20, "600 K": 8e+20, "900 K": 9e+20}, "seebeck_coefficient_at_that_power_factor_microvolt_per_K": {"300 K": -203, "600 K": -204, "900 K": -206}, "gap_of_these_bands_eV": 2.29}, "ground_state": {"method": "r²SCAN", "program": "dft", "energy_above_hull_meV_per_atom": 0, "magnetic_order": "none"}, "notes_on_the_results": {"notes": ["Those differ slightly, which adds to the error of any difference between the runs, and can by itself fail a check.", "The electrons are so heavy that they may hop rather than move in bands, which the calculation assumes.", "The bands have a gap of 2.29 eV, against a gap of 2.52 eV without spin–orbit coupling. r²SCAN puts empty f bands too low and filled ones too high, so these results would be unreliable if the narrow f bands of U lay near a band edge, which this calculation doesn't tell.", "Within 0.3 eV of their bottom, the conduction bands have minima at the zone-boundary point k = (0.5, −0.5, 0) (one valley), at Γ (one valley, 0.02 eV higher), at Γ (one valley, 0.13 eV higher) and at the zone-boundary point k = (0, 0, 0.5) (one valley, 0.16 eV higher). Here k is in the reciprocal axes of the conventional cell. Valleys with a barrier of under 15 meV between them count as one. Where two bands cross, the interpolation can make the crossing look like a valley.", "The electrons are so heavy that their band is probably the f band of U, so these values are unreliable.", "The sums count the calculated bands' states within 1.2 eV of the band edges, with BoltzTraP2's limit on the Fermi function's argument (fd._FD_XMAX) set to 60. For the second set, our script finds the mean squared velocity at each energy in bins of 0.005 meV, on up to eight randomly shifted k-meshes.", "BoltzTraP2 interpolated the bands from 388 k-points that symmetry leaves distinct, and misses further points near the edges by about 1 meV. The crystal's lattice planes lie up to 8.7 Å apart, so each k-point near a band edge was put on a line of 16 across the zone, at right angles to those planes. As a check, the sums were repeated with lines of half as many, and with a Fourier series that is smoother from one line to the next, each time with other random shifts. That changes the given tables of Seebeck coefficients and conductivities by 5% or less, with a coefficient's size taken as at least 86 μV/K and at most 500.", "The values without an axis are for grains of all orientations side by side. In so low a symmetry the axes are the conductivity's principal ones, which are found anew at each doping and temperature. It can conduct under 5% as well along the second and along the third as it does at best, so the coefficient there is of little use."]}, "run_times": {"this_property": ["r²SCAN+SOC single point with band energies, 2 runs (30 atoms, 36 k-points): 40 s (bands at 40 k-points) and 44 s (bands at 50 k-points) on 16 vCPUs (AMD EPYC).", "r²SCAN+SOC single point with band energies, 2 runs (30 atoms, 36 k-points, bands at 172 k-points): 39 to 61 min each on 16 vCPUs (Intel Xeon).", "BoltzTraP2, band interpolation and Boltzmann transport, 3 runs (30 atoms, 22 bands): from 15 s (196 irreducible k-points) to 21 s (388 irreducible k-points) on 4 vCPUs (Intel Xeon), summing to 52 s.", "BoltzTraP2, band interpolation and search for valleys (30 atoms, 22 bands, 50 irreducible k-points): 2 s on 4 vCPUs (AMD EPYC).", "Together these used 27 vCPU-hours."]}}